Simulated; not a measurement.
{"formula": "Bi2ZnF8", "space_group": "C2/m", "property": "band gap under pressure", "method": {"name": "r²SCAN, from cells of slightly less and more volume with the shape and atoms relaxed, at 0 K", "program": "dft", "known_error": "In our tests of r²SCAN on nine mostly stiff crystals without moments, the gap's dE/d ln V was on average 1.0 eV from the measured one and its dE/dP 7 meV per GPa, though a soft crystal's error per GPa can be many times that."}, "notes": ["The slopes leave out spin–orbit coupling, which can change them.", "The remaining notes are on the crystal's structure and ground state.", "Without spin–orbit coupling, the gap in r²SCAN of a compound of Pb, Bi or Po can be far wider than the real one, as it is in PbTe and Bi₂Te₃.", "With spin–orbit coupling a gap in r²SCAN is usually too narrow, so it needn't be nearer the real one than the gap without."], "structure": {"cell": {"a": 9.821, "b": 7.3, "c": 4.714, "beta": 109.96}, "sites": [["Bi", "4i", 0.3223, 0, 0.6485], ["Zn", "2a", 0, 0, 0], ["F", "4i", 0.1286, 0, 0.7573], ["F", "4i", 0.4107, 0, 0.1607], ["F", "8j", 0.1421, 0.1887, 0.2618]], "relaxed_in": "r²SCAN", "starting_structure": "a calculated one from the Alexandria database"}, "values": {"gap_slope_with_pressure_meV_per_GPa": -40.5, "gap_slope_with_log_volume_eV": 2.56, "least_direct_gap_slope_with_log_volume_eV": -1.52, "hydrostatic_bulk_modulus_GPa": 63.2}, "ground_state": {"method": "r²SCAN", "program": "dft", "energy_above_hull_meV_per_atom": 25, "band_gap_eV": 5.09, "band_gap_with_spin_orbit_eV": 4.33, "magnetic_order": "none"}, "notes_on_the_results": {"notes": ["With 2% less and more volume (steps of 0.02 in ln V), and the shape and atoms relaxed, the pressure changes by +1.39 and −1.14 GPa, which is a bulk modulus of 63.2 GPa. Each 1% of volume changes a by 0.32%, b by 0.20% and c by 0.61%, and the angles too.", "The r²SCAN gap changes by −48 meV when squeezed and by +55 meV when stretched, so dE/d ln V is 2.56 eV and dE/dP is −40.5 meV per GPa.", "The least direct gap changes by +35 meV when squeezed and by −26 meV when stretched, so its dE/d ln V is −1.52 eV and its dE/dP is 24.0 meV per GPa."]}, "run_times": {"this_property": ["r²SCAN relaxation in a fixed cell, 9 runs (11 atoms, 256 k-points): from 10 s (2 steps) to 17 s (5 steps) on 16 vCPUs (AMD EPYC), summing to 2.1 min.", "r²SCAN single point with band energies, 3 runs (11 atoms, 60 k-points): from 15 s (bands at 68 k-points) to 16 s (bands at 71 k-points) on 4 vCPUs (AMD EPYC), summing to 47 s.", "Together these used 36 vCPU-minutes."]}}